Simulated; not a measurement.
{"formula": "Ir2Ga", "space_group": "Cmc2_1", "property": "relaxed structure and formation energy", "method": {"name": "r²SCAN", "program": "our DFT code", "known_error": "On alloys and other crystals with few anions or none in our tests, it missed measured formation enthalpies by 0.05 eV per atom and volumes by 1.5% on average. Its competing phases and elements may have used any of our builds. Put on one zero, their energies agreed within 0.13 meV per atom in nine of ten, but about one magnetic run in fifty ended in another state."}, "notes": ["A learned potential took the relaxation's first steps, and DFT finished it. No distortion of lower symmetry was looked for, except any that an order of spins or orbitals brings, so the crystal may be unstable against one.", "The values with spin–orbit coupling rest on a further run, with no atom moved. All the others leave it out. In our tests on six compounds, our DFT code and VASP differed by 0.01 eV per atom on average in the coupling's effect on the formation energy.", "The hull is built from a list of measured and predicted phases of these elements, in the same method. Most of those were relaxed by a learned potential and then loosely by DFT, which in a few left the potential's cell as it was.", "In our tests the cohesive energies of 22 transition metals missed by 0.4 eV per atom on average, and a compound carries its elements' errors in proportion.", "The states at the Fermi level are averaged over about 0.1 eV.", "A label such as Ir1 counts that element's sites, in the structure's order.", "The formation energy is relative to fcc Ir and α-Ga."], "values": {"formation_energy_eV_per_atom": -0.248, "energy_above_hull_meV_per_atom": 46, "cohesive_energy_eV_per_atom": 5.94, "band_gap_eV": 0.0, "states_at_fermi_level_per_eV_per_atom": 0.79, "unenhanced_sommerfeld_coefficient_mJ_per_K2_per_mol_of_atoms": 1.87, "density_g_per_cm3": 17.78, "volume_Å3_per_atom": 14.14, "magnetic_order": "none", "formation_energy_with_spin_orbit_eV_per_atom": -0.236, "band_gap_with_spin_orbit_eV": 0.0, "states_at_fermi_level_with_spin_orbit_per_eV_per_atom": 0.69, "dimensions_of_bonding": 3, "is_polar": true, "nearest_neighbours_Å": {"Ir–Ga": 2.51}, "neighbours": {"Ir1": "6 Ga (2 at 2.57, 2 at 2.60 and 2 at 2.85 Å) and 7 Ir at 2.73 to 3.05 Å", "Ir2": "3 Ga (1 at 2.51 and 2 at 2.72 Å) and 9 Ir (5 at 2.73, 2 at 2.74 and 2 at 2.81 Å) [anticuboctahedron]", "Ga": "9 Ir at 2.51 to 2.85 Å and 2 Ga at 2.81 Å"}, "lowest_mixture_of_other_formulas": [{"formula": "IrGa", "space_group": "C2/m", "share_of_atoms": 0.667, "formation_energy_eV_per_atom": -0.441, "structure_is_by_analogy": true}, {"formula": "Ir", "share_of_atoms": 0.333}], "energy_above_that_mixture_meV_per_atom": 46}, "structure": {"cell": {"a": 2.812, "b": 12.971, "c": 4.652}, "sites": [["Ir", "4a", 0, 0.0762, 0], ["Ir", "4a", 0, 0.2578, 0.2974], ["Ga", "4a", 0, 0.4111, 0.9682]], "relaxed_in": "r²SCAN", "before_relaxation": {"source": "a calculated one from the Alexandria database", "space_group": "Cmc2_1", "cell": {"a": 2.837, "b": 13.086, "c": 4.7}, "sites": [["Ir", "4a", 0, 0.0767, 0], ["Ir", "4a", 0, 0.2578, 0.2981], ["Ga", "4a", 0, 0.4111, 0.9689]]}}, "notes_on_the_results": {"notes": ["Another structure of this formula, one from Alexandria in space group P2/m, lies 14 meV per atom below the crystal. That structure has a formation energy of −0.262 eV per atom and 14.0 Å³ per atom, and is listed with 6 atoms in its primitive cell. On its own mesh of k-points, that structure's gap is zero in r²SCAN.", "The IrGa in the mixture lies 11 meV per atom below a measured form, which is in space group Pm-3m (COD 1523837).", "No lower state came from starting with parallel or opposed spins."]}, "run_times": {"relaxation_and_ground_state": ["The learned potential PET-MAD, first guess at the structure, which DFT may not use (6 atoms): 13 s on 4 vCPUs (AMD EPYC).", "Our DFT code, r²SCAN single point, 11 runs: from 11 s to 47 s (both of those: 6 atoms, 360 k-points, spin-polarised, light settings) on 4 vCPUs, summing to 4.2 min.", "Our DFT code, r²SCAN single point (12 atoms, 200 k-points, spin-polarised, light settings): 14 s on 16 vCPUs (Intel Xeon).", "Our DFT code, r²SCAN relaxation (6 atoms, 450 k-points, 6 steps): 18 s on 4 vCPUs (AMD EPYC).", "Our DFT code, r²SCAN single point with band energies (6 atoms, 480 k-points, bands at 451 k-points): 10 s on 16 vCPUs (Intel Xeon).", "Our DFT code, r²SCAN single point with density of states (6 atoms, 288 k-points, 2,304-point k-mesh for the density of states): 34 s on 4 vCPUs (Intel Xeon).", "Our DFT code, r²SCAN+SOC single point with density of states (6 atoms, 288 k-points, 2,304-point k-mesh for the density of states): 44 s on 16 vCPUs (Intel Xeon).", "Together these used 39 vCPU-minutes."]}}